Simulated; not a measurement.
{"formula": "SrYAl3O7", "space_group": "Cmm2", "property": "Raman spectrum", "method": {"name": "harmonic modes at Γ, from force constants, Born charges and Raman tensors by perturbation theory in r²SCAN, with Placzek's formula for a powder's areas at 532 nm and 300 K, off resonance", "program": "The DFT code, with our own scripts for the modes, their symmetries and their areas", "known_error": "In our tests on 40 insulators, half of 110 measured Raman lines were met within 1.4%, and nine in ten within 7%; the line of largest area was the one that is measured strongest in 8 of 10 crystals (whose spectra we took from memory), and no efficiency was set against a measured one."}, "notes": ["Strongest means of largest area. Widths aren't calculated, and a narrow line may stand taller.", "Only a few kinds of bond are examined in naming a mode's motion, so it may also stretch others.", "Stability away from Γ wasn't calculated.", "The remaining notes are on the crystal's structure and ground state.", "The gap in r²SCAN is typically 20 to 30% too narrow, by our tests."], "caution": "Some of these results are doubtful; see the notes after them.", "structure": {"cell": {"a": 10.906, "b": 11.109, "c": 5.118}, "sites": [["Sr", "4e", 0, 0.1611, 0], ["Y", "4d", 0.3405, 0, 0.0268], ["Al", "4c", 0.25, 0.25, 0.4998], ["Al", "4d", 0.1498, 0, 0.47], ["Al", "4e", 0, 0.3601, 0.5496], ["O", "2a", 0, 0, 0.3583], ["O", "2b", 0, 0.5, 0.7127], ["O", "4d", 0.1628, 0, 0.8054], ["O", "4e", 0, 0.3746, 0.2106], ["O", "8f", 0.1257, 0.2897, 0.6952], ["O", "8f", 0.2203, 0.122, 0.3034]], "relaxed_in": "r²SCAN", "starting_structure": "a calculated one from the Materials Project"}, "values": {"lines_allowed_by_symmetry": 69, "strongest_line_cm-1": 611, "strongest_line_percent_of_area": 9, "strongest_line_efficiency_1e-9_per_cm_per_sr": 7.7, "total_efficiency_1e-9_per_cm_per_sr": 87, "lines": [{"frequency_cm-1": 49, "symmetry": "A2", "area_percent_of_strongest": null, "kinetic_energy_and_motion": "Y 65%, O 30%"}, {"frequency_cm-1": 59, "symmetry": "B1", "area_percent_of_strongest": 22, "kinetic_energy_and_motion": "O 51%, Y 38%"}, {"frequency_cm-1": 84, "symmetry": "A2", "area_percent_of_strongest": 17, "kinetic_energy_and_motion": "Sr 88%"}, {"frequency_cm-1": 100, "symmetry": "B2", "area_percent_of_strongest": 3, "kinetic_energy_and_motion": "Sr 68%, O 24%"}, {"frequency_cm-1": 122, "symmetry": "B2", "area_percent_of_strongest": 5, "kinetic_energy_and_motion": "O 44%, Y 31%"}, {"frequency_cm-1": 129, "symmetry": "A1", "area_percent_of_strongest": 27, "kinetic_energy_and_motion": "Sr 71%, Y 24%"}, {"frequency_cm-1": 130, "symmetry": "B1", "area_percent_of_strongest": 6, "kinetic_energy_and_motion": "Sr 71%, O 16%"}, {"frequency_cm-1": 142, "symmetry": "B2", "area_percent_of_strongest": 18, "kinetic_energy_and_motion": "Sr 38%, Y 27%, O 26%"}, {"frequency_cm-1": 168, "symmetry": "A1", "area_percent_of_strongest": 9, "kinetic_energy_and_motion": "Sr 55%, Y 24%"}, {"frequency_cm-1": 174, "symmetry": "B2", "area_percent_of_strongest": "<1", "kinetic_energy_and_motion": "Al 40%, O 30%, Sr 29%"}, {"frequency_cm-1": 182, "symmetry": "B1", "area_percent_of_strongest": 9, "kinetic_energy_and_motion": "Y 56%, O 31%"}, {"frequency_cm-1": 187, "symmetry": "B1", "area_percent_of_strongest": 13, "kinetic_energy_and_motion": "Y 36%, O 33%, Al 29%"}, {"frequency_cm-1": 188, "symmetry": "A1", "area_percent_of_strongest": 37, "kinetic_energy_and_motion": "O 49%, Y 26%, Sr 17%"}, {"frequency_cm-1": 190, "symmetry": "A2", "area_percent_of_strongest": 6, "kinetic_energy_and_motion": "O 61%, Al 20%, Y 19%"}, {"frequency_cm-1": 198, "symmetry": "B1", "area_percent_of_strongest": 32, "kinetic_energy_and_motion": "O 67%, Al 29%"}, {"frequency_cm-1": 209, "symmetry": "A2", "area_percent_of_strongest": 10, "kinetic_energy_and_motion": "O 68%, Al 24%"}, {"frequency_cm-1": 215, "symmetry": "B2", "area_percent_of_strongest": 19, "kinetic_energy_and_motion": "O 67%, Sr 22%"}, {"frequency_cm-1": 220, "symmetry": "A1", "area_percent_of_strongest": 8, "kinetic_energy_and_motion": "Y 42%, O 26%, Sr 21%"}, {"frequency_cm-1": 231, "symmetry": "A1", "area_percent_of_strongest": 3, "kinetic_energy_and_motion": "O 55%, Al 23%, Y 18%"}, {"frequency_cm-1": 242, "symmetry": "A2", "area_percent_of_strongest": 29, "kinetic_energy_and_motion": "O 63%, Al 24%"}, {"frequency_cm-1": 250, "symmetry": "B1", "area_percent_of_strongest": 8, "kinetic_energy_and_motion": "O 51%, Y 33%, Al 16%"}, {"frequency_cm-1": 253, "symmetry": "B2", "area_percent_of_strongest": 5, "kinetic_energy_and_motion": "O 58%, Al 28%"}, {"frequency_cm-1": 261, "symmetry": "B2", "area_percent_of_strongest": 6, "kinetic_energy_and_motion": "O 92%"}, {"frequency_cm-1": 262, "symmetry": "A2", "area_percent_of_strongest": 25, "kinetic_energy_and_motion": "O 87%"}, {"frequency_cm-1": 273, "symmetry": "A1", "area_percent_of_strongest": 6, "kinetic_energy_and_motion": "O 77%, Al 21%"}, {"frequency_cm-1": 288, "symmetry": "A1", "area_percent_of_strongest": 10, "kinetic_energy_and_motion": "O 64%, Y 19%"}, {"frequency_cm-1": 290, "symmetry": "B2", "area_percent_of_strongest": 14, "kinetic_energy_and_motion": "O 76%, Al 19%"}, {"frequency_cm-1": 304, "symmetry": "B1", "area_percent_of_strongest": 16, "kinetic_energy_and_motion": "O 87%"}, {"frequency_cm-1": 309, "symmetry": "A2", "area_percent_of_strongest": 38, "kinetic_energy_and_motion": "O 76%, Al 23%"}, {"frequency_cm-1": 313, "symmetry": "A1", "area_percent_of_strongest": 7, "kinetic_energy_and_motion": "O 52%, Al 35%"}, {"frequency_cm-1": 328, "symmetry": "B1", "area_percent_of_strongest": 36, "kinetic_energy_and_motion": "O 61%, Al 36%"}, {"frequency_cm-1": 330, "symmetry": "B2", "area_percent_of_strongest": 2, "kinetic_energy_and_motion": "O 62%, Al 36%"}, {"frequency_cm-1": 353, "symmetry": "A1", "area_percent_of_strongest": 60, "kinetic_energy_and_motion": "O 59%, Al 38%"}, {"frequency_cm-1": 363, "symmetry": "B1", "area_percent_of_strongest": 44, "kinetic_energy_and_motion": "O 77%, Al 21%"}, {"frequency_cm-1": 366, "symmetry": "A1", "area_percent_of_strongest": 34, "kinetic_energy_and_motion": "O 85%"}, {"frequency_cm-1": 374, "symmetry": "B2", "area_percent_of_strongest": 8, "kinetic_energy_and_motion": "O 66%, Al 34%"}, {"frequency_cm-1": 386, "symmetry": "A2", "area_percent_of_strongest": "<1", "kinetic_energy_and_motion": "O 62%, Al 35%"}, {"frequency_cm-1": 391, "symmetry": "B1", "area_percent_of_strongest": 2, "kinetic_energy_and_motion": "O 71%, Al 29%"}, {"frequency_cm-1": 398, "symmetry": "A2", "area_percent_of_strongest": 14, "kinetic_energy_and_motion": "O 68%, Al 31%"}, {"frequency_cm-1": 418, "symmetry": "B1", "area_percent_of_strongest": 5, "kinetic_energy_and_motion": "O 52%, Al 46%"}, {"frequency_cm-1": 433, "symmetry": "A1", "area_percent_of_strongest": 28, "kinetic_energy_and_motion": "O 82%, Al 16%"}, {"frequency_cm-1": 434, "symmetry": "B2", "area_percent_of_strongest": 14, "kinetic_energy_and_motion": "O 61%, Al 37%"}, {"frequency_cm-1": 487, "symmetry": "A1", "area_percent_of_strongest": 4, "kinetic_energy_and_motion": "O 85%"}, {"frequency_cm-1": 497, "symmetry": "B2", "area_percent_of_strongest": "<1", "kinetic_energy_and_motion": "O 84%, Al 16%"}, {"frequency_cm-1": 508, "symmetry": "B1", "area_percent_of_strongest": "<1", "kinetic_energy_and_motion": "O 91%"}, {"frequency_cm-1": 567, "symmetry": "A2", "area_percent_of_strongest": 4, "kinetic_energy_and_motion": "O 81%, Al 18%; stretches Al–O"}, {"frequency_cm-1": 583, "symmetry": "A1", "area_percent_of_strongest": 79, "kinetic_energy_and_motion": "O 58%, Al 42%"}, {"frequency_cm-1": 611, "symmetry": "A1", "area_percent_of_strongest": 100, "kinetic_energy_and_motion": "O 55%, Al 45%; stretches Al–O"}, {"frequency_cm-1": 615, "symmetry": "B2", "area_percent_of_strongest": 24, "kinetic_energy_and_motion": "O 72%, Al 28%; stretches Al–O"}, {"frequency_cm-1": 617, "symmetry": "B1", "area_percent_of_strongest": 40, "kinetic_energy_and_motion": "O 66%, Al 34%; stretches Al–O"}, {"frequency_cm-1": 621, "symmetry": "A1", "area_percent_of_strongest": 90, "kinetic_energy_and_motion": "O 77%, Al 22%"}, {"frequency_cm-1": 642, "symmetry": "B2", "area_percent_of_strongest": 14, "kinetic_energy_and_motion": "Al 66%, O 34%; stretches Al–O"}, {"frequency_cm-1": 655, "symmetry": "A2", "area_percent_of_strongest": 3, "kinetic_energy_and_motion": "Al 56%, O 44%; stretches Al–O"}, {"frequency_cm-1": 687, "symmetry": "A1", "area_percent_of_strongest": 16, "kinetic_energy_and_motion": "Al 51%, O 49%; stretches Al–O"}, {"frequency_cm-1": 693, "symmetry": "B1", "area_percent_of_strongest": 1, "kinetic_energy_and_motion": "Al 68%, O 32%; stretches Al–O"}, {"frequency_cm-1": 740, "symmetry": "B2", "area_percent_of_strongest": 22, "kinetic_energy_and_motion": "O 70%, Al 30%; stretches Al–O"}, {"frequency_cm-1": 754, "symmetry": "B2", "area_percent_of_strongest": 2, "kinetic_energy_and_motion": "O 53%, Al 47%; stretches Al–O"}, {"frequency_cm-1": 760, "symmetry": "A1", "area_percent_of_strongest": 7, "kinetic_energy_and_motion": "O 57%, Al 43%; stretches Al–O"}, {"frequency_cm-1": 776, "symmetry": "A2", "area_percent_of_strongest": 3, "kinetic_energy_and_motion": "O 74%, Al 26%; stretches Al–O"}, {"frequency_cm-1": 779, "symmetry": "B1", "area_percent_of_strongest": 19, "kinetic_energy_and_motion": "O 65%, Al 34%; stretches Al–O"}, {"frequency_cm-1": 792, "symmetry": "A1", "area_percent_of_strongest": 14, "kinetic_energy_and_motion": "O 69%, Al 31%; stretches Al–O"}, {"frequency_cm-1": 809, "symmetry": "B1", "area_percent_of_strongest": 2, "kinetic_energy_and_motion": "O 70%, Al 30%; stretches Al–O"}, {"frequency_cm-1": 810, "symmetry": "B2", "area_percent_of_strongest": 3, "kinetic_energy_and_motion": "O 74%, Al 26%; stretches Al–O"}, {"frequency_cm-1": 824, "symmetry": "A1", "area_percent_of_strongest": 19, "kinetic_energy_and_motion": "O 72%, Al 28%; stretches Al–O"}, {"frequency_cm-1": 830, "symmetry": "B1", "area_percent_of_strongest": 11, "kinetic_energy_and_motion": "O 69%, Al 31%; stretches Al–O"}, {"frequency_cm-1": 875, "symmetry": "A2", "area_percent_of_strongest": 2, "kinetic_energy_and_motion": "O 75%, Al 25%; stretches Al–O"}, {"frequency_cm-1": 879, "symmetry": "A1", "area_percent_of_strongest": 3, "kinetic_energy_and_motion": "O 80%, Al 19%; stretches Al–O"}, {"frequency_cm-1": 905, "symmetry": "B2", "area_percent_of_strongest": "<1", "kinetic_energy_and_motion": "O 75%, Al 25%; stretches Al–O"}, {"frequency_cm-1": 947, "symmetry": "B1", "area_percent_of_strongest": "<1", "kinetic_energy_and_motion": "O 78%, Al 22%; stretches Al–O"}], "optical_modes_by_where_symmetry_allows_them": {"Raman": "13A2", "Raman and infrared": "20A1 + 18B1 + 18B2"}, "mean_electronic_permittivity": 3.05}, "ground_state": {"method": "r²SCAN", "program": "dft", "energy_above_hull_meV_per_atom": 18, "magnetic_order": "none"}, "notes_on_the_results": {"notes": ["Its lines under 50 cm⁻¹ aren't counted among the strongest, in the shares or in the efficiencies. They lie close to the laser's own line, and their areas go nearly as the inverse square of an unsure frequency. As calculated, and in percent of the strongest line above 50 cm⁻¹, the area is 57 at 49 cm⁻¹.", "The line at 621 cm⁻¹ is 90% as strong as the strongest, so a small error could make them change places.", "In the vibration at 611 cm⁻¹, with the largest move of an atom taken as 0.1 Å, the first-order changes of length include −0.05 to +0.13 Å for Al–O (1.72 to 1.78 Å long, and changing most at 1.76), −0.06 to +0.05 Å for Y–O (2.24 to 2.42 Å long, and changing most at 2.37) and 0.00 to +0.05 Å for Sr–O (2.52 to 2.89 Å long, and changing most at 2.52).", "For the three strongest lines above 50 cm⁻¹, the sites with at least 15% of the kinetic energy are: Al3 (33%), O6 (23%) and O5 (16%) in the A1 line at 611 cm⁻¹; O2 (29%), O5 (27%), Al3 (16%) and O4 (15%) in the A1 line at 621 cm⁻¹; Al2 (40%), O1 (24%), O6 (17%) and O3 (16%) in the A1 line at 583 cm⁻¹. An element's sites are numbered in the structure's order.", "Polar modes are given at their transverse frequencies, with only the Raman area that is scattered within about 15 cm⁻¹ of those. Their longitudinal and oblique waves scatter at other frequencies, up to 976 cm⁻¹, and are left out of the lines, the total and the shares."]}, "run_times": {"this_property": ["r²SCAN DFPT Γ-point phonons, permittivity and Born charges with their ground state (24 atoms, 32 k-points, further k-points of its own for the field's response): 40 s on 16 vCPUs (AMD EPYC).", "r²SCAN DFPT Raman tensors and χ⁽²⁾ with their ground state (24 atoms, 12 k-points, 36-point k-mesh for the density and further k-points of its own for the field's response): 57 s on 16 vCPUs (AMD EPYC).", "Together these used 26 vCPU-minutes."]}}